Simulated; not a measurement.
{"formula": "Lu(OH)2Cl", "space_group": "P2_1/m", "property": "Bader charges", "method": {"name": "r²SCAN+rVV10, with Bader's analysis of the density", "program": "our DFT code", "known_error": "In our tests on over 100 crystals, our DFT code's and VASP's mean charges of an element differed by 0.01 e in the median, and by about 0.3 e at most, in perchlorates, where our DFT code's match a calculation with all the electrons."}, "notes": ["A Bader charge is not an oxidation state: in a salt it's usually smaller, and in an alloy it also counts how the atoms share the space.", "Our own script averages the atoms' charges, and gives any maximum of the density on a bond between two like atoms of a non-metal or metalloid to those atoms.", "The remaining notes are on the crystal's structure and ground state.", "The gap in r²SCAN+rVV10 is typically 20 to 30% too narrow, by our tests."], "structure": {"cell": {"a": 6.13, "b": 3.493, "c": 6.518, "beta": 104.91}, "sites": [["Lu", "2e", 0.2203, 0.25, 0.3927], ["O", "2e", 0.0437, 0.25, 0.6603], ["O", "2e", 0.6053, 0.25, 0.4069], ["H", "2e", 0.133, 0.25, 0.8064], ["H", "2e", 0.6269, 0.25, 0.2648], ["Cl", "2e", 0.7267, 0.25, 0.9238]], "relaxed_in": "r²SCAN+rVV10", "starting_structure": "a measured one from the Crystallography Open Database"}, "values": {"mean_charges_e": {"Lu": 2.25, "O": -1.33, "H": 0.59, "Cl": -0.77}, "mean_basin_volumes_Å3": {"Lu": 11.9, "O": 12.8, "H": 2.1, "Cl": 25.8}}, "ground_state": {"method": "r²SCAN+rVV10", "program": "our DFT code", "energy_above_hull_meV_per_atom": 0, "magnetic_order": "none"}, "run_times": {"this_property": ["Our DFT code, r²SCAN+rVV10 single point with Bader charges (12 atoms, 294 k-points): 9 s on 16 vCPUs (AMD EPYC)."]}}